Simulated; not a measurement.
{"formula": "KTaBr3Cl3", "space_group": "R3m", "property": "orbital make-up of the electronic states", "method": {"name": "r²SCAN+rVV10, with Löwdin's projections of the states", "program": "our DFT code", "known_error": "In our tests on 61 crystals, our DFT code and VASP agreed within 0.05 eV on a centre and 1 point on a share nine times in ten, but another choice of orbitals often changes a share by 10 to 60% of itself, and typically moves a centre by 0.1 eV, or by 0.3 for an early metal's d and 0.7 for a metal's p."}, "notes": ["Our DFT code projects the states on free atoms' orbitals, made orthogonal by Löwdin's method, and our own script averages over energy, so counts and shares are approximate.", "A shell's centre is the mean energy of the middle 80% of its filled states, over all its element's atoms, and its marks are the means around their 10% and 90% points. Its count includes its share of the bonds, so a formally empty shell has one too.", "Energies are from the valence-band top, and states are counted down to −17 eV. A shell may have gaps between its marks, so its centre is a mean and needn't be a level. Weight in a distant band can pull a mark far out, and the centre too.", "The shares of the highest filled and the lowest empty state are means over any states that are degenerate with them. Those within 0.3 eV can differ, since a flatter band nearby can outweigh that state.", "The rest of the states lies in shells that aren't named, such as most elements' outer s, or in no orbital, as between the atoms. Most metals' empty p shells aren't projected on, so their neighbours' counts and shares take in part of that weight.", "These states are calculated without spin–orbit coupling, which would split Br 4p and Ta 5d.", "The remaining notes are on the crystal's structure and ground state.", "The gap of a halide in r²SCAN+rVV10 is typically 25 to 35% too narrow, by our tests.", "With spin–orbit coupling a gap in r²SCAN+rVV10 is usually too narrow, so it needn't be nearer the real one than the gap without."], "structure": {"cell": {"a": 7.167, "c": 17.391}, "sites": [["K", "3a", 0, 0, 0], ["Ta", "3a", 0, 0, 0.2524], ["Br", "9b", 0.1689, 0.8311, 0.8341], ["Cl", "9b", 0.156, 0.844, 0.329]], "relaxed_in": "r²SCAN+rVV10", "starting_structure": "a calculated one, made by putting other elements into a structure from the Materials Project or the Crystallography Open Database and relaxing it with the learned potential PET-OMat"}, "values": {"filled_shells": {"K 3p": {"electrons_per_atom": 6.0, "centre_eV": -12.51, "lower_mark_eV": -12.5, "upper_mark_eV": -12.5}, "Ta 5d": {"electrons_per_atom": 3.3, "centre_eV": null, "lower_mark_eV": null, "upper_mark_eV": -2.5}, "Br 4p": {"electrons_per_atom": 5.3, "centre_eV": -1.62, "lower_mark_eV": -3.5, "upper_mark_eV": -0.3}, "Cl 3p": {"electrons_per_atom": 5.4, "centre_eV": -2.45, "lower_mark_eV": -4.0, "upper_mark_eV": -1.0}}, "shares_within_0.3_eV_of_the_valence_band_top_percent": {"Br 4p": 89, "Cl 3p": 10}, "shares_within_0.3_eV_of_the_conduction_band_bottom_percent": {"Ta 5d": 70, "Cl 3p": 13, "Br 4p": 12, "the rest": 5}, "shares_of_the_highest_filled_state_percent": {"Br 4p": 90, "Cl 3p": 10}, "shares_of_the_lowest_empty_state_percent": {"Ta 5d": 71, "Cl 3p": 12, "Br 4p": 10, "the rest": 7}}, "ground_state": {"method": "r²SCAN+rVV10", "program": "our DFT code", "energy_above_hull_meV_per_atom": 30, "magnetic_order": "none"}, "notes_on_the_results": {"notes": ["Part of Ta 5d lies far down, among the s bands, which pull its lower mark down to −11.4 eV, and can pull its centre too, which comes out at −3.93 eV, so neither is given as a value.", "The highest energy at which K 3p holds most of the states is −12.44 eV, and the next band begins 7.55 eV above that."]}, "run_times": {"this_property": ["Our DFT code, r²SCAN+rVV10 single point with density of states (8 atoms, 5×5×5 k-mesh, 10×10×10 k-mesh for the density of states): 13 s on 16 vCPUs (AMD EPYC)."]}}